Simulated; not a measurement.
{"material": "amorphous SiO₂/largely crystalline HfO₂ with an oxide layer of 75% Dy and 25% Al", "family": "dipole layers between amorphous silica and largely crystalline hafnia", "design": {"dopant": "Dy", "codopant": "Al", "share": 25}, "added_cations_1e14_per_cm2": {"Al": 1.81, "Dy": 5.44}, "method": "Learned potentials made this structure. NEP89 quenched the two films, and PET-MAD relaxed them, and then, with every mass set to 25 u, melted the middle of the stack at 5000 K, held it at 3200 K for 4.5 ps, cooled it to 1400 K in 9 ps and then to 100 K, and relaxed it. r²SCAN in our DFT code at 500 eV (PAW, Γ point, dipole correction) then relaxed it for up to 12 steps, towards 0.12 eV/Å. Atoms tagged 0 stayed where the potentials put them, and those tagged 2 moved as one body. The undoped stacks' and crystalline oxides' values were calculated beforehand in our DFT code, with the same PAW files. A threshold shift is the vacuum step of a blank, which is the same stack with a layer of HfO₂, less this stack's. The learned potential is poor for open 4f shells, so it melted Y in place of Dy, and only the DFT relaxation tells the two apart. There Dy is trivalent, with its 4f electrons held in the core, so their levels are left out of the gap.", "check_against_measurements": "This method missed its check: for six elements, differences between mean shifts were 0.32 V off, where 0.25 was allowed and predicting no change gives 0.44. That supports a large change's direction, and not its size. The other quantities are unchecked. Measured with Al alone, in other stacks: +40 mV for each 10¹⁴/cm² (Suarez-Segovia et al., IEEE Electron Device Letters), and +0.12 V for 0.56 nm of its oxide (Zheng et al., IEEE Transactions on Electron Devices, 2022). Measured with Dy alone, in other stacks: about −0.25 V from a 1 nm cap, of which an unknown share reached the interface (Van Elshocht et al., Journal of Vacuum Science and Technology B 27, 209, 2009).", "limits": "There is no silicon channel, gate metal or fixed charge, and the layer was put at the interface by hand. The potentials have no explicit long-range electrostatics. PET-MAD's energies favour large dipoles more than r²SCAN's do, so it probably exaggerates differences between layers. The slab's free faces can set its gap. The melt's height is fixed by an assumed volume for each oxide, which the added thickness mostly repeats.", "note": "This is one small glass. Its step scatters from glass to glass by 0.6 to 1.2 V, depending on the layer, so only the mean of many is a prediction. A state's shares are as our DFT code divides it among the atoms, and another division would give other shares.", "caution": "Some of these results are doubtful; see the notes after them.", "zero_of_the_shifts": "The blank only adds HfO₂ to HfO₂, which should shift nothing, yet its vacuum step lies 0.26 ± 0.05 V from that of the stack with no layer, for an unknown cause. So the zero of these shifts is unsure by about that much, and those from the blank were mostly more negative than the measured ones.", "threshold_shift_of_all_cells_V": {"mean": -0.287, "standard_error": 0.082, "cells": 128, "mean_from_the_stack_with_no_layer": -0.023}, "r2SCAN": {"vacuum_step_hafnia_less_silica_eV": -1.426, "slab_gap_eV": 4.133, "highest_filled_state_shares": {"O": 0.94, "Si": 0.0, "Hf": 0.01, "Al": 0.03, "Dy": 0.03}, "lowest_empty_state_shares": {"O": 0.41, "Si": 0.0, "Hf": 0.57, "Al": 0.0, "Dy": 0.02}, "threshold_shift_V": -0.234, "largest_force_left_eV_per_angstrom": 0.112, "dopants": {"Al": {"effective_coordination_number": 3.9, "oxygen_bond_angstrom": 1.769, "share_of_its_oxygens_on_Si": 0.43, "share_of_its_oxygens_on_Hf": 0.43}, "Dy": {"effective_coordination_number": 4.94, "oxygen_bond_angstrom": 2.246, "share_of_its_oxygens_on_Si": 0.42, "share_of_its_oxygens_on_Hf": 0.73}}, "Si_O_Si_bridges": 40, "oxygens_on_one_Si": 16, "O_O_bonds": 0}, "structure_from_the_learned_potentials": {"cell_angstrom": [10.5, 10.5, 29.0], "elements": "O O O O O O Si O O O O Si O Si O O O O O O Si Si O O O Si O O Si Si O O Si O O O Si Si O O O Si O Si O Si O O O O O Si Si Si O O Si Si O Si O Si O Si O O O Si O O O Si O Hf Hf O O Hf O Hf Hf O O Hf O O Hf O O O O O Hf Hf Hf O O O O O O Hf O Hf O O O Hf O Hf O Hf Hf Hf O O Hf O O O O O O Hf O O O O O O O O Hf O O O Hf Hf O O Hf Hf O O Al Al Dy O Dy O O O O O O O Dy Dy Dy O O O Dy O", "tags": "01110010100100101010101110010100001011001011010001100111001001001101110112221122112222222111111122212222122211122111112121111222112112212122211111111111111111111111", "positions_angstrom": [[5.513, 0.102, 5.545], [9.718, 0.893, 10.02], [10.499, 5.646, 12.537], [6.421, 6.927, 10.114], [1.048, 9.253, 6.308], [4.401, 6.578, 8.433], [4.344, 3.329, 9.664], [0.268, 1.223, 5.504], [7.072, 6.572, 17.894], [9.171, 1.807, 7.49], [7.974, 6.078, 5.375], [6.189, 8.016, 17.801], [6.774, 4.021, 6.354], [9.333, 6.546, 8.117], [9.647, 2.866, 11.918], [2.059, 8.61, 8.622], [8.021, 8.767, 11.066], [5.366, 3.629, 8.435], [9.108, 6.673, 9.748], [2.837, 3.448, 8.995], [5.188, 7.618, 9.355], [8.251, 4.642, 6.154], [8.252, 4.428, 13.801], [7.874, 6.403, 12.164], [9.357, 4.809, 17.513], [6.03, 10.327, 8.559], [4.247, 4.987, 6.391], [8.058, 0.684, 12.062], [10.263, 1.562, 8.642], [2.485, 8.595, 10.168], [8.074, 7.434, 7.562], [4.642, 2.486, 6.136], [9.298, 1.867, 5.87], [9.106, 3.44, 5.432], [3.276, 0.793, 12.678], [2.879, 0.58, 6.044], [7.54, 5.967, 13.681], [1.321, 6.128, 11.769], [4.71, 0.629, 8.018], [7.489, 8.835, 5.449], [4.291, 1.777, 10.316], [4.408, 0.924, 6.428], [1.493, 7.58, 11.0], [3.068, 1.072, 11.076], [7.22, 0.104, 7.505], [2.273, 6.691, 14.566], [5.75, 8.758, 8.322], [9.016, 5.047, 7.543], [2.831, 7.26, 6.488], [1.899, 2.278, 11.166], [2.453, 10.174, 10.558], [1.318, 0.357, 6.424], [1.547, 7.996, 7.214], [1.581, 3.472, 10.002], [4.589, 4.286, 10.904], [1.601, 4.924, 10.712], [7.268, 7.373, 6.129], [4.265, 6.544, 6.811], [6.402, 0.085, 10.095], [5.257, 3.793, 6.823], [1.049, 0.831, 7.961], [7.057, 10.026, 11.495], [5.643, 7.14, 6.169], [7.098, 10.354, 5.893], [0.146, 0.61, 12.595], [4.05, 8.168, 10.396], [0.276, 7.023, 7.497], [9.522, 1.273, 11.626], [0.938, 5.98, 15.22], [0.286, 3.046, 9.164], [8.124, 0.929, 5.232], [7.892, 7.186, 10.753], [2.288, 4.608, 20.105], [0.449, 1.922, 23.338], [0.45, 7.176, 23.336], [5.702, 3.075, 23.759], [2.784, 3.288, 13.945], [3.808, 0.429, 19.562], [9.203, 8.326, 23.761], [9.2, 9.762, 22.232], [0.438, 5.321, 19.258], [7.162, 3.637, 18.834], [2.194, 8.324, 23.762], [7.449, 7.178, 23.341], [7.449, 0.672, 21.751], [3.949, 0.672, 21.749], [2.2, 4.511, 22.239], [5.7, 8.326, 23.768], [9.2, 5.884, 23.71], [1.387, 4.238, 17.657], [6.761, 3.923, 16.155], [8.325, 1.982, 15.419], [7.515, 5.38, 19.53], [1.528, 1.693, 13.54], [4.893, 1.495, 16.83], [0.894, 7.866, 17.226], [7.453, 3.398, 21.945], [3.949, 5.924, 21.754], [0.452, 5.915, 21.756], [5.081, 7.839, 18.995], [0.451, 3.389, 21.947], [3.949, 7.174, 23.34], [5.696, 0.634, 23.706], [2.198, 9.759, 22.231], [5.628, 5.188, 20.2], [0.449, 8.639, 21.938], [2.202, 5.882, 23.711], [5.701, 4.515, 22.235], [2.135, 1.898, 19.455], [3.945, 6.383, 19.701], [5.588, 10.184, 20.122], [5.699, 9.763, 22.237], [9.203, 4.513, 22.238], [8.276, 3.078, 17.344], [5.513, 7.898, 16.34], [2.476, 6.276, 12.966], [1.897, 4.116, 15.598], [3.435, 2.968, 16.575], [2.197, 3.071, 23.767], [5.809, 2.814, 13.735], [3.95, 3.397, 21.95], [5.505, 0.3, 15.319], [2.074, 9.814, 20.102], [3.124, 3.51, 18.58], [4.075, 5.277, 18.057], [9.198, 0.632, 23.705], [3.95, 8.646, 21.952], [0.449, 0.665, 21.753], [9.76, 6.985, 19.039], [9.329, 4.568, 20.171], [7.448, 5.925, 21.757], [6.861, 1.295, 17.457], [0.997, 9.536, 16.094], [9.2, 3.074, 23.764], [5.698, 5.884, 23.709], [1.946, 7.008, 19.549], [7.45, 1.928, 23.334], [0.377, 0.971, 19.588], [7.449, 8.646, 21.95], [2.198, 0.629, 23.703], [3.948, 1.924, 23.335], [0.642, 8.475, 19.152], [4.645, 2.173, 18.853], [3.38, 5.64, 15.232], [7.226, 3.138, 14.607], [9.875, 4.104, 13.12], [7.663, 10.416, 15.809], [3.869, 0.027, 17.602], [4.296, 9.772, 13.947], [7.293, 9.21, 17.849], [5.949, 5.755, 13.944], [5.942, 9.628, 12.592], [9.632, 9.308, 15.68], [1.91, 0.54, 15.06], [0.363, 3.289, 14.423], [8.141, 6.822, 14.887], [7.51, 0.37, 19.39], [4.512, 4.277, 13.016], [5.442, 5.702, 16.215], [9.331, 1.838, 18.719], [9.532, 9.847, 20.025], [2.431, 8.289, 14.798], [9.462, 6.821, 16.561], [0.716, 10.299, 17.96]]}, "structure_after_r2SCAN": {"cell_angstrom": [10.5, 10.5, 29.0], "elements": "O O O O O O Si O O O O Si O Si O O O O O O Si Si O O O Si O O Si Si O O Si O O O Si Si O O O Si O Si O Si O O O O O Si Si Si O O Si Si O Si O Si O Si O O O Si O O O Si O Hf Hf O O Hf O Hf Hf O O Hf O O Hf O O O O O Hf Hf Hf O O O O O O Hf O Hf O O O Hf O Hf O Hf Hf Hf O O Hf O O O O O O Hf O O O O O O O O Hf O O O Hf Hf O O Hf Hf O O Al Al Dy O Dy O O O O O O O Dy Dy Dy O O O Dy O", "tags": "01110010100100101010101110010100001011001011010001100111001001001101110112221122112222222111111122212222122211122111112121111222112112212122211111111111111111111111", "positions_angstrom": [[5.513, 0.102, 5.545], [9.762, 0.92, 10.047], [10.57, 5.732, 12.49], [6.447, 6.978, 10.104], [1.048, 9.253, 6.308], [4.401, 6.578, 8.433], [4.34, 3.413, 9.65], [0.268, 1.223, 5.504], [7.18, 6.892, 17.515], [9.171, 1.807, 7.49], [7.974, 6.078, 5.375], [6.366, 8.364, 17.377], [6.774, 4.021, 6.354], [9.333, 6.546, 8.117], [9.699, 2.942, 11.919], [2.059, 8.61, 8.622], [8.099, 8.872, 10.913], [5.366, 3.629, 8.435], [9.155, 6.703, 9.722], [2.837, 3.448, 8.995], [5.184, 7.623, 9.353], [8.251, 4.642, 6.154], [8.346, 4.632, 13.766], [8.025, 6.539, 12.065], [9.197, 5.132, 17.089], [6.03, 10.327, 8.559], [4.247, 4.987, 6.391], [8.14, 0.723, 12.075], [10.263, 1.562, 8.642], [2.506, 8.665, 10.151], [8.074, 7.434, 7.562], [4.642, 2.486, 6.136], [9.298, 1.867, 5.87], [9.106, 3.44, 5.432], [3.378, 0.853, 12.639], [2.879, 0.58, 6.044], [7.668, 6.16, 13.566], [1.345, 6.215, 11.662], [4.71, 0.629, 8.018], [7.489, 8.835, 5.449], [4.365, 1.898, 10.339], [4.408, 0.924, 6.428], [1.452, 7.694, 10.95], [3.155, 1.134, 11.055], [7.22, 0.104, 7.505], [2.423, 6.924, 14.344], [5.75, 8.758, 8.322], [9.016, 5.047, 7.543], [2.831, 7.26, 6.488], [1.946, 2.328, 11.142], [2.536, 10.255, 10.49], [1.318, 0.357, 6.424], [1.547, 7.996, 7.214], [1.574, 3.508, 9.97], [4.518, 4.518, 10.76], [1.566, 4.994, 10.607], [7.268, 7.373, 6.129], [4.265, 6.544, 6.811], [6.404, 0.14, 10.089], [5.257, 3.793, 6.823], [1.049, 0.831, 7.961], [7.141, 10.091, 11.446], [5.643, 7.14, 6.169], [7.098, 10.354, 5.893], [0.234, 0.722, 12.627], [4.052, 8.181, 10.395], [0.276, 7.023, 7.497], [9.599, 1.339, 11.646], [1.078, 6.264, 15.021], [0.283, 3.057, 9.142], [8.124, 0.929, 5.232], [7.942, 7.288, 10.661], [2.687, 4.989, 19.813], [0.808, 2.281, 22.988], [0.808, 7.536, 22.986], [6.061, 3.434, 23.41], [2.862, 3.543, 13.733], [4.154, 0.759, 19.18], [9.562, 8.685, 23.411], [9.559, 10.121, 21.882], [0.845, 5.742, 19.128], [7.434, 3.832, 18.557], [2.553, 8.683, 23.412], [7.808, 7.537, 22.991], [7.808, 1.032, 21.402], [4.307, 1.031, 21.4], [2.558, 4.87, 21.889], [6.058, 8.685, 23.419], [9.558, 6.243, 23.36], [1.544, 4.632, 17.474], [6.566, 3.832, 15.889], [8.473, 2.212, 15.058], [7.875, 5.623, 19.05], [1.666, 1.901, 13.423], [5.27, 1.994, 16.514], [1.204, 8.156, 16.948], [7.812, 3.758, 21.595], [4.308, 6.283, 21.404], [0.811, 6.274, 21.407], [5.238, 8.259, 18.554], [0.81, 3.748, 21.597], [4.308, 7.534, 22.991], [6.055, 0.994, 23.356], [2.557, 10.119, 21.881], [5.994, 5.6, 19.818], [0.808, 8.998, 21.588], [2.561, 6.241, 23.361], [6.06, 4.874, 21.885], [2.433, 2.236, 19.131], [4.294, 6.731, 19.369], [5.925, 10.508, 19.784], [6.058, 10.122, 21.887], [9.562, 4.872, 21.888], [8.476, 3.26, 17.007], [5.673, 8.296, 15.902], [2.57, 6.4, 12.778], [2.031, 4.388, 15.413], [3.593, 3.299, 16.314], [2.556, 3.43, 23.418], [5.971, 3.072, 13.223], [4.308, 3.757, 21.6], [5.789, 0.774, 15.004], [2.401, 10.178, 19.742], [3.392, 3.831, 18.282], [4.326, 5.601, 17.744], [9.557, 0.991, 23.355], [4.309, 9.005, 21.602], [0.808, 1.024, 21.403], [10.065, 7.292, 18.699], [9.678, 4.896, 19.814], [7.807, 6.284, 21.407], [7.182, 1.513, 17.173], [1.194, 9.775, 15.785], [9.558, 3.433, 23.414], [6.056, 6.243, 23.359], [2.269, 7.387, 19.294], [7.808, 2.288, 22.984], [0.697, 1.302, 19.23], [7.807, 9.005, 21.6], [2.557, 0.989, 23.353], [4.307, 2.284, 22.985], [0.953, 8.822, 18.837], [4.944, 2.562, 18.544], [3.54, 5.916, 15.028], [7.256, 3.261, 14.29], [9.941, 4.213, 13.087], [7.869, 10.636, 15.438], [4.26, 0.421, 17.251], [4.534, 9.909, 14.005], [7.542, 9.476, 17.455], [6.069, 5.958, 13.768], [6.097, 9.637, 12.585], [9.826, 9.492, 15.415], [2.128, 0.842, 14.968], [0.474, 3.475, 14.39], [8.212, 7.08, 14.74], [7.848, 0.593, 19.044], [4.587, 4.554, 12.834], [5.648, 5.971, 15.959], [9.647, 2.137, 18.319], [9.869, 10.167, 19.695], [2.593, 8.525, 14.515], [9.708, 7.122, 16.28], [0.993, 10.601, 17.63]]}, "notes_on_the_results": {"known_limit": "Where our DFT code holds a lanthanide's 4f shell in the core, it uses pslibrary's PAW files with an added f projector. That projector was set by agreement with VASP, so a repeat in VASP isn't wholly independent. "}, "run_times": ["melt and quench of 2 cells with the learned potential PET-MAD, 64 runs (164 atoms): 2,226 to 5,604 s each on 4 vCPUs (AMD EPYC, Intel Xeon).", "r²SCAN relaxation in our DFT code, 128 runs (164 atoms): 126 to 999 s each on 16 vCPUs (AMD EPYC, Intel Xeon).", "HSE06 single point in our DFT code, 4 runs (164 atoms): 630 to 1,630 s each on 16 vCPUs (AMD EPYC, Intel Xeon)."]}